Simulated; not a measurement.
{"formula": "La4GeTeS2", "space_group": "P2/m", "property": "electric field gradients and quadrupole couplings", "method": {"name": "r²SCAN+rVV10", "program": "dft", "known_error": "In our tests on 74 crystals, 83 quadrupole couplings of various elements lay typically 10% from the measured ones, and within 25% four times in five, though small ones can be far off."}, "notes": ["The gradients are for atoms at rest. Vzz is the tensor's principal value of largest size. A coupling is the size of eQVzz/h, for the isotope's tabulated quadrupole moment Q (Stone, IAEA, INDC(NDS)-0833, 2021). A site's number counts its element's sites in the structure's order.", "Spin–orbit coupling is left out, which can move the gradients at and beside Te. In our tests it moved some heavy elements' by next to nothing, and Bi's in Bi₂Se₃ by over half."], "caution": "Some of these results are doubtful; see the notes after them.", "structure": {"cell": {"a": 7.419, "b": 4.331, "c": 7.585, "beta": 109.36}, "sites": [["La", "2m", 0.2686, 0, 0.7708], ["La", "2n", 0.2577, 0.5, 0.2403], ["Ge", "1a", 0, 0, 0], ["Te", "1f", 0, 0.5, 0.5], ["S", "1e", 0.5, 0.5, 0], ["S", "1g", 0.5, 0, 0.5]], "relaxed_in": "r²SCAN+rVV10", "starting_structure": "a calculated one from the Alexandria database"}, "values": {"sites": {"La1": {"Vzz_1e21_V_per_m2": -3.42, "asymmetry": 0.22, "Vzz_axis": "towards a neighbouring S", "isotope": "139La", "quadrupole_coupling_size_MHz": 17.0, "highest_NQR_line_MHz": 3.63}, "La2": {"Vzz_1e21_V_per_m2": 3.53, "asymmetry": 0.48, "Vzz_axis": "at 17° to its shortest bond (to S)", "isotope": "139La", "quadrupole_coupling_size_MHz": 17.6, "highest_NQR_line_MHz": 3.68}, "Ge": {"Vzz_1e21_V_per_m2": -0.82, "asymmetry": 0.97, "isotope": "73Ge", "quadrupole_coupling_size_MHz": 3.88, "highest_NQR_line_MHz": 0.594}, "Te": {"Vzz_1e21_V_per_m2": -3.36, "asymmetry": 0.88}, "S1": {"Vzz_1e21_V_per_m2": -1.07, "asymmetry": 0.43, "isotope": "33S", "quadrupole_coupling_size_MHz": 1.8, "highest_NQR_line_MHz": 0.929}, "S2": {"Vzz_1e21_V_per_m2": -1.14, "asymmetry": 0.18, "isotope": "33S", "quadrupole_coupling_size_MHz": 1.92, "highest_NQR_line_MHz": 0.963}}}, "ground_state": {"method": "r²SCAN+rVV10", "program": "dft", "energy_above_hull_meV_per_atom": 46, "magnetic_order": "none"}, "notes_on_the_results": {"notes": ["At Ge, Te, S1 and S2, a coarser mesh of k-points may change the gradient by up to a quarter, or by 0.04 × 10²¹ V/m² where it is small.", "Where the asymmetry is near 1, Vzz's sign and axis say little."]}, "run_times": {"this_property": ["r²SCAN+rVV10 single point with electric field gradients, 2 runs (8 atoms): 19 s (864 k-points) and 36 s (1,760 k-points) on 16 vCPUs (AMD EPYC)."]}}